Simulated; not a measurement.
{"formula": "MnPSe3", "space_group": "C2/m", "property": "effective masses", "method": {"name": "r²SCAN+rVV10 without spin–orbit coupling or phonons, as the bare bands' conductivity masses, averaged over each edge's carriers at 300 K", "program": "The DFT code and BoltzTraP2 26.3.1", "known_error": "We have no test on magnets, whose masses depend strongly on the functional."}, "notes": ["The layers lie in the ab plane.", "A carrier's mass is the harmonic mean over directions.", "The distance to the next band is the least at one k-point, among the states within 0.1 eV of the edge.", "The moments are held in their order, which a real crystal may have lost at 300 K. Another order, even of nearly the same energy, can halve or double a heavy mass.", "Coordinates of k are in the reciprocal axes of the conventional cell.", "The remaining notes are on the crystal's structure and ground state.", "Without a U, the gap in r²SCAN+rVV10 of a compound with moments on an open d shell can be several times too narrow.", "r²SCAN+rVV10 can choose the wrong magnetic order, or give one to a crystal that really has none."], "structure": {"cell": {"a": 6.347, "b": 11.002, "c": 7.074, "beta": 107.01}, "sites": [["Mn", "4g", 0, 0.1673, 0], ["P", "4i", 0.4463, 0, 0.8356], ["Se", "4i", 0.2483, 0, 0.2501], ["Se", "8j", 0.2483, 0.3336, 0.2515]], "relaxed_in": "r²SCAN+rVV10", "starting_structure": "a calculated one from the Open Quantum Materials Database"}, "values": {"electron_mass_mₑ": 1.0, "electron_masses_by_direction_mₑ": {"at 4° from a": 0.67, "along b": 0.73, "at 4° from the normal to the ab plane": 6.8}, "electron_mass_within_layers_mₑ": 0.7, "electron_density_of_states_mass_mₑ": 2.1, "effective_density_of_conduction_states_at_300_K_per_cm3": 7.5e+19, "conduction_bottom_at": "near k = (0.65, 0, −0.43)", "distance_to_the_next_conduction_band_of_its_spin_eV": 0.23, "hole_mass_mₑ": 1.3, "hole_masses_by_direction_mₑ": {"at 7° from [101]": 0.83, "along b": 1.1, "at 14° from [10−1]": 7.3}, "hole_mass_within_layers_mₑ": 1.6, "hole_density_of_states_mass_mₑ": 1.9, "effective_density_of_valence_states_at_300_K_per_cm3": 6.6e+19, "valence_top_at": "zone-boundary point k = (0, 1, 0)", "distance_to_the_next_valence_band_of_its_spin_eV": 0.16}, "ground_state": {"method": "r²SCAN+rVV10", "program": "dft", "energy_above_hull_meV_per_atom": 0, "magnetic_order": "antiferromagnetic"}, "run_times": {"this_property": ["r²SCAN+rVV10 single point with band energies, 5 runs (10 atoms, 180 k-points, spin-polarised): from 22 s (bands at 72 k-points) to 72 s (bands at 320 k-points) on 16 vCPUs (AMD EPYC), summing to 3.6 min.", "BoltzTraP2, band interpolation and Boltzmann transport (10 atoms, 8 bands, 563 irreducible k-points): 7 s on 4 vCPUs (AMD EPYC).", "Together these used 58 vCPU-minutes."]}}